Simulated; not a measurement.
{"subject": "Diffusion of one Ag adatom on Ag(111) under 3% of biaxial compression", "series": ["Adatoms on Ag(111) under 3% of biaxial compression, in which the adatom changes", "Ag adatoms on Ag(111), under strain, in which the biaxial strain changes"], "substrate": "The cell has Ag₆₄ and one adatom, in 11.19 × 11.19 Å at 60°, and is 22.6 Å high. It was cut from the fcc crystal (a = 4.077 Å in r²SCAN+rVV10), with close-packed rows along x, and its lowest 32 atoms are held. The clean slab was relaxed in each semilocal method, also from one random shake, which found nothing lower by over 0.02 eV. No other reconstruction was tried, whatever the real face does.", "method": {"r²SCAN+rVV10": "Plane-wave PAW in the DFT code, with a cutoff of 450 eV (the middle of a smooth one), 3 × 3 k-points centred on Γ, Gaussian smearing of 0.15 eV extrapolated to zero, and a dipole correction. Sites and saddles were run without spin, unless a test of each found a lower magnetic state. Each site and saddle is converged to 0.03 eV/Å on DFT's own forces, and each saddle's DFT curvature along its path is negative or nearly zero, unless a doubt says otherwise. Forces had an SCF tolerance of 1e-6 eV an atom, which is looser than the default. Each energy had the default, and the program's search for lower electronic states.", "PBEsol": "Converged in the same way at its own lattice constant (-0.6%), with a cutoff of 420 eV. Its points began at r²SCAN+rVV10's, and it had no search of its own for other sites or paths.", "RPBE": "Converged in the same way at its own lattice constant (+3.3%), with a cutoff of 420 eV. Its points began at r²SCAN+rVV10's, and it had no search of its own for other sites or paths.", "search": "The learned potential PET-MAD-S v1.6.0, corrected to this case's 9 r²SCAN+rVV10 points, proposed the structures. From 6 unlike places it found 2 sites and traced 1 path between sites, and 4 exchanges with one surface atom, of which DFT followed the lowest if it came within about 0.6 eV of the hops. Every energy here is DFT's, but which sites a saddle joins, and the stability of each point in other directions, rest on that corrected potential.", "left_out": "The energies have no zero-point or thermal part, and no spin–orbit coupling. The cell is neutral, and the surface has no defects but those named."}, "known_errors": ["No measurement on a strained, capped, alloyed or partly covered metal was compared. Against 87 measured barriers on flat faces, mostly of metals, r²SCAN+rVV10's median error is 26% (0.08 eV), more often too high than too low, which misses our mark of 20%. Between cases that share an adatom or a substrate and differ by over 0.1 eV, it has the right order in 169 of 186 pairs, with a mean error of 47% of the mean difference. The measurements have errors too, and those of different laboratories sometimes differ severalfold. On the 67 that all three have, the median errors are 25% in r²SCAN+rVV10, 26% in PBEsol and 19% in RPBE.", "Against 26 measured adsorption energies of metal atoms, nearly all on metals, r²SCAN+rVV10's median error is 26% (0.53 eV; always guessing the measured median gives 15%), and it binds too strongly in 21. That misses our mark of 10%.", "A harder search from other starts, begun on another potential, was made for 24 random cases of this sort. It changed none of 31 barriers by over 0.03 eV, and 2 more had a value in only one of the searches. Rearranged structures are only met by chance, and it met one over 0.1 eV below the usual search's lowest in 1 of those cases. In one its lowest site was 1.6 eV (20%) higher.", "In 15 random cases on flat metals, two more layers with a finer k-mesh and more vacuum changed barriers by a mean of 0.01 eV (2% of their mean size) and at most 0.03 eV, and adsorption energies by a mean of 0.04 eV (1% or less of their mean size) and at most 0.14 eV. In 1 case the larger cell gave no barrier. In one more the two cells' lowest sites were unlike structures, 2.8 eV apart.", "In 11 random cases on flat metals, a wider cell changed barriers by a mean of 0.01 eV (3% of their mean size) and at most 0.07 eV, and adsorption energies by a mean of 0.04 eV (1% of their mean size) and at most 0.11 eV. In one more the two cells' lowest sites were unlike structures, 1.1 eV apart."], "meanings": "An adsorption energy is from the clean slab and the free atom, and is negative where the atom binds. A barrier for hopping is the highest saddle on the lowest route that was found from the adatom's lowest site to a copy of it, less that site's energy. A structure counts as rearranged, and not as a site, if an atom of the slab has left its place, or if the adatom lies over 2 Å below where it would touch the slab from above (by covalent radii).", "energies_eV": {"barrier for hopping, in the easiest direction": {"r²SCAN+rVV10": 0.043, "PBEsol": 0.048, "RPBE": 0.039}, "adsorption energy": {"r²SCAN+rVV10": -2.26, "PBEsol": -2.198, "RPBE": -1.426}}, "agreement_between_methods": ["The barrier for hopping spans 0.009 eV among these 3 methods, or 21% of their mean size.", "The adsorption energy spans 0.834 eV among these 3 methods, or 43% of their mean size.", "They agree on the sign of each energy that more than one of them gives."], "rates_per_second": {"about": "At 25, 100, 250 and 400 °C, for crossing one copy of that saddle from the site that its barrier counts from, by transition-state theory with no tunnelling or recrossing. Every method takes r²SCAN+rVV10's prefactors, which treat the adatom alone, on a held slab, as a quantum harmonic oscillator. The prefactors haven't been checked against measurements, and an error of 0.1 eV in a barrier changes a rate 49-fold at 25 °C and 5.6-fold at 400 °C.", "hopping, in the easiest direction": {"prefactor": "1.3e12, 1.3e12, 1.3e12, 1.3e12 (from vibrations of 1.7, 1.7 and 3.8 THz at the site, and 2.2 and 3.8 THz across the saddle)", "note": "The barrier is under 3 kT from 25 °C in r²SCAN+rVV10, PBEsol and RPBE. The motion is then no longer by separate hops, and the rate is only a scale.", "r²SCAN+rVV10": "2.4e11, 3.3e11, 4.8e11, 6.0e11", "PBEsol": "1.9e11, 2.8e11, 4.3e11, 5.5e11", "RPBE": "2.7e11, 3.7e11, 5.3e11, 6.4e11", "fastest_over_slowest": "1.4, 1.3, 1.2, 1.2"}}, "routes_in_r²SCAN+rVV10": {"barrier for hopping, in the easiest direction": "Routes of this height span the whole plane. On the corrected potential one of them has 2 moves, of 1.6 and 1.6 Å, and advances by (-1.4, 2.4) Å."}, "sites_and_saddles_in_r²SCAN+rVV10": {"lowest site": {"place": "an fcc hollow (above no atom of the second layer)", "nearest_neighbours_A": "3 Ag at 2.72", "height_over_the_clean_slab's_outermost_atom_A": 2.14, "most_displaced_atom_of_the_slab": "Ag, by 0.04 Å", "adatom's_Bader_charge_e": 0.03, "adatom's_Hirshfeld_moment_muB": 0.0, "change_in_the_work_function_eV": -0.34, "atoms_around_the_adatom_A": "Ag 0.00 0.00 0.00; Ag 0.00 1.63 -2.17; Ag 1.42 -0.82 -2.17; Ag -1.42 -0.82 -2.17; Ag 2.79 1.61 -2.13; Ag -2.80 1.61 -2.13; Ag 0.00 -3.23 -2.13"}, "saddle of the hop": {"energy_over_the_lowest_site_eV": 0.043, "place": "a bridge", "nearest_neighbours_A": "2 Ag at 2.66, 1 Ag at 3.11, 1 Ag at 3.12", "height_over_the_clean_slab's_outermost_atom_A": 2.13, "most_displaced_atom_of_the_slab": "Ag, by 0.12 Å", "adatom's_Bader_charge_e": 0.03, "adatom's_Hirshfeld_moment_muB": 0.0, "change_in_the_work_function_eV": -0.33, "adatom's_rough_share_of_the_motion_along_the_path": 0.97, "atoms_around_the_adatom_A": "Ag 0.00 0.00 0.00; Ag -0.73 1.25 -2.23; Ag 0.72 -1.26 -2.23; Ag 2.06 1.19 -2.02; Ag -2.06 -1.19 -2.02; Ag 0.70 3.65 -2.12; Ag 3.51 -1.22 -2.12; Ag -0.71 -3.65 -2.13; Ag -3.51 1.21 -2.13"}, "other site 1": {"energy_over_the_lowest_site_eV": 0.001, "place": "an hcp hollow (above an atom of the second layer)", "nearest_neighbours_A": "3 Ag at 2.72", "height_over_the_clean_slab's_outermost_atom_A": 2.15, "most_displaced_atom_of_the_slab": "Ag, by 0.03 Å", "adatom's_Bader_charge_e": 0.03, "adatom's_Hirshfeld_moment_muB": 0.0, "change_in_the_work_function_eV": -0.34, "atoms_around_the_adatom_A": "Ag 0.00 0.00 0.00; Ag -1.41 0.82 -2.18; Ag 1.42 0.82 -2.18; Ag 0.00 -1.64 -2.17; Ag 0.00 3.23 -2.12; Ag -2.79 -1.62 -2.12; Ag 2.80 -1.62 -2.12"}}, "clean_surface": {"work_function_eV": {"r²SCAN+rVV10": 4.52, "PBEsol": 4.64, "RPBE": 4.24}, "top_layer's_d_band_centre_from_the_Fermi_level_eV": {"r²SCAN+rVV10": {"Ag": -4.57}}}, "free_atom": {"moment_muB": {"r²SCAN+rVV10": 1.0, "PBEsol": 1.0, "RPBE": 1.0}}, "run_times": ["r²SCAN+rVV10 relaxation of a bulk metal in the DFT code (1 atoms): 8 s on 8 vCPUs (AMD EPYC).", "r²SCAN+rVV10 relaxation of a clean slab (64 atoms): 320 s on 16 vCPUs (AMD EPYC).", "search for sites and paths on the learned potential PET-MAD-S v1.6.0 (65 atoms): 305 s on 8 vCPUs (AMD EPYC).", "r²SCAN+rVV10 single points that steer the search in the DFT code, 2 runs (65 atoms): 157 to 256 s each on 16 vCPUs (AMD EPYC, Intel Xeon).", "search for sites and paths on the learned potential PET-MAD-S v1.6.0, corrected to the DFT points so far, 2 runs (65 atoms): 162 to 251 s each on 8 vCPUs (AMD EPYC).", "r²SCAN+rVV10 points that settle a minimum, and its search for lower states, in the DFT code, 2 runs (65 atoms): 342 to 639 s each on 16 vCPUs (AMD EPYC, Intel Xeon).", "r²SCAN+rVV10 points that settle a saddle, and its search for lower states, in the DFT code (65 atoms): 589 s on 16 vCPUs (Intel Xeon 6975P-C).", "r²SCAN+rVV10 single point of a clean slab, with the search for lower states, in the DFT code (64 atoms): 484 s on 16 vCPUs (AMD EPYC).", "r²SCAN+rVV10 states of a free atom in the DFT code (1 atoms): 28 s on 8 vCPUs (AMD EPYC).", "r²SCAN+rVV10 single points for the adatom's vibrations in the DFT code, 2 runs (65 atoms): 256 to 270 s each on 16 vCPUs (AMD EPYC, Intel Xeon 6975P-C).", "PBEsol relaxation of a bulk metal in the DFT code (1 atoms): 8 s on 8 vCPUs (AMD EPYC).", "PBEsol relaxation of a clean slab, 2 runs (64 atoms): 29 to 242 s each on 16 vCPUs (AMD EPYC, Intel Xeon).", "PBEsol single point of a clean slab, with the search for lower states, in the DFT code (64 atoms): 573 s on 16 vCPUs (Intel Xeon).", "PBEsol states of a free atom in the DFT code (1 atoms): 9 s on 8 vCPUs (AMD EPYC).", "PBEsol points that settle a minimum, and its search for lower states, in the DFT code, 2 runs (65 atoms): 179 to 412 s each on 16 vCPUs (AMD EPYC, Intel Xeon).", "PBEsol points that settle a saddle, and its search for lower states, in the DFT code (65 atoms): 237 s on 16 vCPUs (AMD EPYC).", "RPBE relaxation of a bulk metal in the DFT code (1 atoms): 8 s on 8 vCPUs (AMD EPYC).", "RPBE relaxation of a clean slab, 2 runs (64 atoms): 37 to 377 s each on 16 vCPUs (AMD EPYC 9755, Intel Xeon).", "RPBE single point of a clean slab, with the search for lower states, in the DFT code (64 atoms): 329 s on 16 vCPUs (AMD EPYC).", "RPBE states of a free atom in the DFT code (1 atoms): 10 s on 8 vCPUs (AMD EPYC).", "RPBE points that settle a minimum, and its search for lower states, in the DFT code, 2 runs (65 atoms): 248 to 619 s each on 16 vCPUs (AMD EPYC, Intel Xeon).", "RPBE points that settle a saddle, and its search for lower states, in the DFT code (65 atoms): 301 s on 16 vCPUs (Intel Xeon)."]}